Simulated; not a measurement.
{"series": "Guests put into the same voids of amorphous Ta₄N, in which only the guest changes", "guest": "Pd", "host": "amorphous Ta₄N", "what": "One extra Pd atom, put in turn into each cell's roomiest void and the roomiest that lies 4.5 Å or more from that, and the lowest way that was found out of the place in which it comes to rest. That can be the site of a host atom, which it has pushed away. These are single hops, often uphill or with neighbours moving too, and not a path across the film.", "method": "Plane-wave PAW DFT in our DFT code, in neutral cells at the host's own lattice, with a Gaussian smearing of 0.1 eV and no vibrational terms. r²SCAN relaxed the atoms to about 0.025 eV/Å, and ran climbing-image elastic bands to 0.06, at the one k-point (¼, ¼, ¼) and without the program's default test that a top has only one unstable direction. Its energies are single points with a search for lower electronic states, on a shifted 2×2×2 mesh, with a smooth cutoff centred on 510 eV, and are extrapolated to no smearing. PBEsol and RPBE have the same structures, scaled to the host's volume in that functional, with no relaxation or search of their own, so a very low barrier can come out negative. They start from r²SCAN's state, or for a foreign guest from V to Ni afresh, with a moment on it.", "search": "The learned potential PET-MAD-S 1.6 let the guest fall, up to six times, to any lower state that it found within 2 Å or behind a barrier under 0.3 eV. It then pulled it in up to 16 directions until it rested in a well 2 Å or more away, and relaxed up to six of those paths. r²SCAN ran up to four of the lowest. From r²SCAN's start, another learned potential then made bands to up to 32 points around the guest, and r²SCAN ran up to three of the lowest. Where r²SCAN met a lower start, both searches proposed again from there, for up to six rounds in all. r²SCAN's lowest band from the last start that moves the guest 1.8 Å or more is given, with any that ends in a well preferred. In 4 of the voids a like guest's result pointed to a much lower path or site, so its path, or its whole structure with this guest in its place, was tried too, with more rounds from any lower start. ", "definitions": "The solution energy is the cell's with the guest, less the host's and that of an atom of the guest's element. Where the host relaxed to a lower state once the guest was taken out, that state is the reference (host_settled_by_eV). The barrier is the path's top over its start, and the top over the element is the sum of those two. Any settling of the glass along the path counts in its top and end. An element's reference is its crystal, relaxed in each functional: face-centred cubic Pd (μB an atom: 0.4 in r²SCAN, 0.2 in PBEsol, 0.4 in RPBE, though the real metal is no magnet). A rate is (kT/h) exp(−barrier/kT), with that prefactor assumed, for a guest that is already at the start. It ignores the hop back, and so is no rate of diffusion. Neighbours lie within 0.45 Å of the sum of the two covalent radii. Charges and volumes are Bader's, and are null where the program warned of unstable basins at or beside the guest, and for Be, whose charges proved erratic. Moments are Hirshfeld's, and in a host that is otherwise no magnet a small one on the cell alone may be an artefact. atoms_near lists those within 3.6 Å of the guest, by their x, y and z from it in Å. band is at the one k-point, and gives each image's distance of the guest from its start in Å, and its energy in eV. Of the other bands, an unfinished one was usually stopped as too high, so its top is no saddle, and one to no well ends under 0.05 eV below its top. band's_warnings are the program's own codes. estimated_change_at_a_relaxed_volume_eV comes from the pressures and the bulk modulus, and isn't included in any value.", "lab_check": "This missed its check. It rests on three loose measurements of Cu's activation energy, with a mark of 25% on average. The last probably includes the energy of solution, and our mean top over the element is 58% under it. We found no value that we could use for amorphous Ta–N, Ta–Si–N, Ti–Si–N, W–N or a carbide. In 32 scored cases in metallic glasses the same barrier was on average 53% off, and too low in all. So these single hops' barriers and rates shouldn't be taken for those of long-range diffusion. No solution energy was checked.", "known_errors": "Sites differ, so in nitrides and carbides a case's mean solution energy has a standard error of about 0.24 eV (34% of its typical size), and its mean barrier one of 0.23 eV (18%). In other hosts those are 0.16 eV (26%) and 0.18 eV (16%). A missed path leaves a barrier too high, and a missed site leaves a solution energy too high and usually its barrier too low. A settling of the glass that no run exposed counts as binding, and leaves a solution energy too low. The later rounds of the search lowered the first round's top by over 0.1 eV in 161 of 791 voids. In 5% of hops the motion across the top is chiefly the host's, so the barrier of the guest's own step may differ. In 15 cases, a search twice as hard from another seed moved 90 solution energies by a mean of 0.24 eV (31% of their mean size): 22 down and 14 up by over 0.1 eV, and at worst by 2.0. It moved 88 barriers by a mean of 0.29 eV (22% of their mean size): 22 down and 24 up by over 0.1 eV, and at worst by 2.5. It moved those 15 cases' mean barriers by a mean of 0.16 eV (12% of their mean size). Going from the one k-point to the mesh moved 1309 barriers of voids and vacancies by a mean of 0.05 eV (5% of their mean size), and a 3×3×3 mesh then moved 16 voids' barriers by a mean of 0.02 eV (1% of their mean size). VASP's r²SCAN, on the same structures, differed from 23 barriers by a mean of 0.005 eV (0.5% of their mean size). The test of a top's order left 13 voids' barriers unchanged, 12 of them in metallic glasses. Three more, in trial cells of nitrides, gave no comparison, as the repeat found a lower start. No larger cell was tried.", "the_host": {"cells": "3 periodic cells with no surface, chosen from four or five for a low energy and no strong Bragg peak, though so small a cell can be partly ordered or demixed. Learned potentials quenched them from the melt (NEP89, under 1 GPa, at about 200 K/ps; PET-MAD-S 1.6 at about 300 K/ps), with springs to keep hot anions from pairing. The learned PET-MAD-S 1.6 annealed each briefly and kept whichever of 650 or more local disturbances, swaps of unlike atoms among them, lowered it, and r²SCAN relaxed it to about zero stress. Such a glass can still settle further, and a deposited film can be more porous, less pure or crystalline.", "atoms_in_a_cell": {"N": 20, "Ta": 80}, "in_r²SCAN_without_spin": {"density_g_cm3": 15.5, "one_cell's_rough_bulk_modulus_GPa": 220, "states_at_the_Fermi_level_per_eV_and_atom": 0.56, "mean_Bader_charges_e": {"N": -1.79, "Ta": 0.45}}}, "over_the_voids": {"top_over_the_element_eV": {"count": 6, "mean": {"r²SCAN": 1.29, "PBEsol": 1.19, "RPBE": 1.2}, "r²SCAN's_range": [0.66, 2.35], "r²SCAN's_standard_error": 0.24, "methods'_agreement_beyond_0.05_eV": {"on_each_member's_sign": {"agree": 6, "disagree": 0}, "on_each_pair's_order": {"agree": 13, "disagree": 0, "too_close_to_tell": 2}}}}, "voids": [{"cell": 1, "top_over_the_element_eV": {"r²SCAN": 0.85, "PBEsol": 1.0, "RPBE": 0.85}, "in_r²SCAN": {"start's_distance_from_the_void_Å": 0.8, "at_the_start": {"neighbours": {"Ta": {"count": 11, "shortest_Å": 2.56, "mean_Å": 2.91}}, "charge_e": -1.42, "volume_Å³": 19.7, "moment_μB": 0.0, "atoms_near": "Ta -1.19 -2.11 0.84; Ta 2.61 -0.31 -0.36; Ta -1.14 0.18 -2.40; Ta 1.28 2.15 0.91; Ta -1.48 2.33 -0.06; Ta 0.66 -1.99 -2.10; Ta 1.24 -1.04 2.62; Ta -1.25 0.54 2.78; Ta -3.10 0.04 -0.38; N 0.98 1.04 2.85; Ta 1.09 2.27 -1.99; Ta 1.58 -2.83 0.31; N 2.18 -0.35 -2.40; N -2.74 1.25 1.29; N -0.82 -1.59 2.89; N 0.25 3.48 -0.41"}, "host_atoms_displaced_over_1_Å_at_the_start": {"N": 2}, "rise_in_the_cell's_pressure_on_insertion_GPa": 1.54, "estimated_change_at_a_relaxed_volume_eV": {"solution_energy": -0.05, "barrier": -0.13}, "at_the_top": {"neighbours": {"Ta": {"count": 10, "shortest_Å": 2.45, "mean_Å": 2.94}}, "charge_e": -1.27, "volume_Å³": 20.5, "moment_μB": 0.0, "atoms_near": "Ta 1.73 -0.86 1.51; Ta -0.22 2.31 -0.82; Ta -0.87 -2.40 -0.71; Ta -2.54 -0.06 -0.93; Ta -0.06 1.77 2.21; Ta -0.45 -0.36 -2.84; N 1.25 -2.79 0.04; Ta 2.57 0.94 -1.55; Ta 2.43 2.06 1.06; Ta 2.13 -2.03 -1.66; Ta -2.54 2.15 1.14; N -0.97 3.36 0.87"}, "moving_most_across_the_top": "the guest", "at_the_end": {"neighbours": {"Ta": {"count": 10, "shortest_Å": 2.47, "mean_Å": 2.87}}, "charge_e": -1.49, "volume_Å³": 20.3, "moment_μB": 0.0}, "jump_Å": 3.02, "neighbours_left_behind": 6, "other_atoms_that_moved_over_1_Å": ["N 2.5"], "band": [[0.0, 0.0], [0.1, 1.28], [0.1, 1.77], [0.1, 0.57], [0.2, 0.09], [0.3, 0.65], [1.1, 2.0], [1.9, 2.41], [2.8, 2.02], [2.9, 2.03], [3.0, 1.78]], "other_bands'_tops_eV": ["2.66", "2.71", "3.05", "3.43 (unfinished)", "3.64 (unfinished)", "3.64 (unfinished)"], "moved_with_spin": false, "rise_in_the_cell's_pressure_from_start_to_top_GPa": 1.32}}, {"cell": 1, "top_over_the_element_eV": {"PBEsol": 1.08, "RPBE": 1.26}, "in_r²SCAN": {"start's_distance_from_the_void_Å": 0.8, "at_the_start": {"neighbours": {"Ta": {"count": 11, "shortest_Å": 2.63, "mean_Å": 2.94}}, "charge_e": -1.3, "volume_Å³": 19.9, "moment_μB": 0.0, "atoms_near": "Ta 1.10 -0.15 2.39; Ta -2.17 1.54 -0.03; Ta -2.09 -1.68 0.08; Ta 1.67 0.14 -2.12; Ta 1.52 2.32 -0.21; Ta 1.82 -2.35 -0.16; Ta -0.74 1.67 -2.37; N -0.42 -3.04 0.07; Ta 3.07 0.01 0.40; Ta -1.96 -0.15 2.40; Ta -0.52 2.73 1.87; Ta -0.35 -2.71 -2.04; N 1.67 -2.11 -2.27; Ta -0.41 -2.78 2.19"}, "host_atoms_displaced_over_1_Å_at_the_start": {"N": 2, "Ta": 1}, "rise_in_the_cell's_pressure_on_insertion_GPa": 0.87, "estimated_change_at_a_relaxed_volume_eV": {"solution_energy": -0.02, "barrier": -0.05}, "at_the_top": {"neighbours": {"Ta": {"count": 11, "shortest_Å": 2.5, "mean_Å": 2.89}}, "charge_e": -1.36, "volume_Å³": 19.4, "moment_μB": 0.0, "atoms_near": "Ta 0.73 -2.16 1.03; Ta -1.14 -0.75 -2.20; Ta -2.39 0.60 1.04; Ta 0.26 2.58 0.68; Ta 1.29 1.61 -1.82; Ta 2.57 0.93 1.06; Ta -1.57 2.02 -1.46; N 2.68 -1.33 0.81; Ta 2.72 -0.79 -1.30; Ta -0.94 -0.79 2.90; Ta -1.92 -2.50 -0.29; Ta 0.63 -2.77 -1.74; N -0.36 1.18 -3.13; N -2.05 2.59 0.71"}, "moving_most_across_the_top": "Ta, 2.6 Å from the guest", "at_the_end": {"neighbours": {"Ta": {"count": 11, "shortest_Å": 2.5, "mean_Å": 2.93}}, "charge_e": -1.37, "volume_Å³": 20.1, "moment_μB": 0.0}, "jump_Å": 3.59, "neighbours_left_behind": 7, "other_atoms_that_moved_over_1_Å": ["Ta 2.1", "Ta 1.3"], "band": [[0.0, 0.0], [0.5, 0.33], [1.0, 0.89], [1.6, 1.7], [2.4, 2.42], [2.7, 2.47], [2.9, 2.57], [3.3, 2.84], [3.5, 2.53], [3.6, 1.86], [3.6, 1.72]], "other_bands'_tops_eV": ["3.56", "4.01", "3.45 (unfinished)", "3.93 (unfinished)", "5.74 (unfinished)"], "moved_with_spin": false, "rise_in_the_cell's_pressure_from_start_to_top_GPa": 0.88}}, {"cell": 2, "top_over_the_element_eV": {"r²SCAN": 2.35, "PBEsol": 2.14, "RPBE": 2.15}, "in_r²SCAN": {"start's_distance_from_the_void_Å": 0.6, "at_the_start": {"neighbours": {"N": {"count": 1, "shortest_Å": 2.38, "mean_Å": 2.38}, "Ta": {"count": 9, "shortest_Å": 2.55, "mean_Å": 2.84}}, "charge_e": -0.93, "volume_Å³": 17.4, "moment_μB": 0.0, "atoms_near": "N -1.73 0.37 -1.59; Ta 2.05 -0.79 1.30; Ta -1.84 -1.73 -0.84; Ta 1.32 -1.70 -1.64; Ta -2.41 1.15 0.50; N -1.20 1.25 2.15; Ta -0.19 2.61 -0.92; Ta -0.93 -1.00 2.43; Ta 2.22 1.10 -1.30; N 1.03 0.09 -2.72; N 2.40 1.25 1.22; Ta 0.78 1.31 2.71; N -2.74 -0.98 1.20; N 0.89 -2.29 2.28; Ta 0.07 -3.39 0.58"}, "host_atoms_displaced_over_1_Å_at_the_start": {}, "rise_in_the_cell's_pressure_on_insertion_GPa": 1.26, "estimated_change_at_a_relaxed_volume_eV": {"solution_energy": -0.04, "barrier": -0.12}, "at_the_top": {"neighbours": {"N": {"count": 1, "shortest_Å": 2.1, "mean_Å": 2.1}, "Ta": {"count": 9, "shortest_Å": 2.64, "mean_Å": 2.83}}, "charge_e": -1.05, "volume_Å³": 18.9, "moment_μB": 0.0, "atoms_near": "N 2.10 0.13 -0.05; Ta -2.52 -0.01 0.76; Ta -0.62 -1.53 2.16; Ta -1.26 2.41 -0.14; Ta 1.85 -0.84 -1.83; Ta 1.63 2.07 -0.96; Ta -1.35 -2.38 -0.64; Ta 2.12 -1.66 1.04; Ta -1.84 0.01 -2.23; N -1.39 2.01 1.83; Ta 0.82 2.47 1.94; N 0.43 -2.95 -1.75; N -0.14 3.06 -1.75"}, "moving_most_across_the_top": "Ta, 2.7 Å from the guest", "at_the_end": {"neighbours": {"N": {"count": 1, "shortest_Å": 2.09, "mean_Å": 2.09}, "Ta": {"count": 9, "shortest_Å": 2.68, "mean_Å": 2.88}}, "charge_e": -0.94, "volume_Å³": 19.3, "moment_μB": 0.0}, "jump_Å": 3.38, "neighbours_left_behind": 8, "other_atoms_that_moved_over_1_Å": ["Ta 2.6", "Ta 2.0", "N 1.8"], "band": [[0.0, 0.0], [0.1, 0.53], [0.1, 0.26], [0.7, 0.44], [1.5, 0.13], [1.6, 1.17], [2.1, 1.51], [2.7, 1.91], [3.0, 2.2], [3.3, 1.28], [3.4, 0.89]], "other_bands'_tops_eV": ["2.46", "2.75 (unfinished)", "2.84 (unfinished)", "3.03 (unfinished)"], "moved_with_spin": false, "rise_in_the_cell's_pressure_from_start_to_top_GPa": 1.4}}, {"cell": 2, "top_over_the_element_eV": {"r²SCAN": 1.4, "PBEsol": 1.25, "RPBE": 1.28}, "in_r²SCAN": {"start's_distance_from_the_void_Å": 0.4, "at_the_start": {"neighbours": {"Ta": {"count": 10, "shortest_Å": 2.53, "mean_Å": 2.79}}, "charge_e": -1.58, "volume_Å³": 19.1, "moment_μB": 0.0, "atoms_near": "Ta -2.32 -0.65 0.77; Ta 1.93 -0.08 -1.73; Ta -0.36 -2.33 -1.30; Ta -0.97 2.08 1.43; Ta 1.65 -1.90 1.01; Ta 2.14 1.15 1.23; Ta 0.64 2.66 -0.66; Ta -2.26 1.38 -1.07; Ta 0.40 -0.26 2.95; Ta -0.39 0.99 -3.08"}, "host_atoms_displaced_over_1_Å_at_the_start": {}, "rise_in_the_cell's_pressure_on_insertion_GPa": 1.59, "estimated_change_at_a_relaxed_volume_eV": {"solution_energy": -0.06, "barrier": -0.09}, "at_the_top": {"neighbours": {"Ta": {"count": 8, "shortest_Å": 2.52, "mean_Å": 2.75}}, "charge_e": null, "moment_μB": 0.0, "atoms_near": "Ta 1.26 -1.92 -1.04; Ta 1.47 -0.67 1.97; Ta -1.56 0.30 2.00; Ta -0.76 2.42 -0.45; Ta 1.43 1.23 -2.05; Ta -1.05 -0.54 -2.55; Ta -2.84 -0.32 -0.42; N -0.78 1.52 -2.45; Ta 3.21 0.71 0.17"}, "moving_most_across_the_top": "the guest", "at_the_end": {"neighbours": {"Ta": {"count": 9, "shortest_Å": 2.49, "mean_Å": 2.78}}, "charge_e": -1.51, "volume_Å³": 20.3, "moment_μB": 0.0}, "jump_Å": 2.98, "neighbours_left_behind": 6, "other_atoms_that_moved_over_1_Å": ["Ta 2.2", "Ta 1.8"], "band": [[0.0, 0.0], [0.3, 0.55], [0.5, 1.28], [0.7, 1.65], [1.3, 2.46], [2.0, 2.97], [3.0, 2.77]], "other_bands'_tops_eV": ["2.98", "3.48 (unfinished)", "3.65 (unfinished)"], "moved_with_spin": false, "rise_in_the_cell's_pressure_from_start_to_top_GPa": 0.98}}, {"cell": 3, "top_over_the_element_eV": {"r²SCAN": 0.66, "PBEsol": 0.6, "RPBE": 0.68}, "in_r²SCAN": {"start's_distance_from_the_void_Å": 0.2, "at_the_start": {"neighbours": {"Ta": {"count": 10, "shortest_Å": 2.54, "mean_Å": 2.78}}, "charge_e": -1.54, "volume_Å³": 18.5, "moment_μB": 0.0, "atoms_near": "Ta -2.02 0.27 1.52; Ta -0.21 -0.03 -2.55; Ta -1.18 -2.25 -0.43; Ta -0.02 2.21 1.36; Ta 1.77 1.66 -1.09; Ta -0.11 -1.72 2.20; Ta 2.42 -0.04 1.47; Ta 1.73 -2.20 -0.47; N 2.81 -0.23 -0.63; Ta -2.75 0.31 -1.56; Ta -1.21 2.78 -1.11; N 0.29 2.10 -2.52"}, "host_atoms_displaced_over_1_Å_at_the_start": {}, "rise_in_the_cell's_pressure_on_insertion_GPa": 1.74, "estimated_change_at_a_relaxed_volume_eV": {"solution_energy": -0.07, "barrier": -0.01}, "at_the_top": {"neighbours": {"Ta": {"count": 9, "shortest_Å": 2.58, "mean_Å": 2.89}}, "charge_e": -1.27, "volume_Å³": 20.4, "moment_μB": 0.0, "atoms_near": "Ta -0.36 1.69 -1.91; Ta -1.15 -1.81 1.47; Ta -2.56 0.62 -0.03; Ta 1.70 2.15 0.53; Ta 0.90 -2.33 -1.31; Ta 1.80 -1.81 1.30; N 2.70 0.24 1.11; Ta 2.80 0.04 -1.01; Ta -2.20 -1.96 -1.40; N 0.29 -3.40 0.58; N 0.29 3.44 -0.59; Ta -1.45 3.15 0.55; Ta -1.86 0.69 2.97"}, "moving_most_across_the_top": "the guest", "at_the_end": {"neighbours": {"Ta": {"count": 9, "shortest_Å": 2.49, "mean_Å": 2.8}}, "charge_e": -1.44, "volume_Å³": 20.4, "moment_μB": 0.0}, "jump_Å": 2.38, "neighbours_left_behind": 5, "other_atoms_that_moved_over_1_Å": ["Ta 1.7", "Ta 1.1"], "band": [[0.0, 0.0], [0.3, 0.57], [0.5, 0.92], [0.6, 1.02], [1.0, 1.14], [1.8, 1.65], [2.3, 1.42], [2.5, 1.35], [2.5, 1.16], [2.4, 1.37], [2.4, 1.45]], "band's_warnings": ["neb_end_point"], "other_bands'_tops_eV": ["1.70", "2.57", "2.53 (unfinished)"], "moved_with_spin": false, "rise_in_the_cell's_pressure_from_start_to_top_GPa": 0.14}}, {"cell": 3, "took_the_site_of_a_host_atom": "Ta", "doubts": ["Some of these results are doubtful; see the notes after them."], "top_over_the_element_eV": {"r²SCAN": 1.17, "PBEsol": 1.09, "RPBE": 1.01}, "in_r²SCAN": {"start's_distance_from_the_void_Å": 2.5, "at_the_start": {"neighbours": {"Ta": {"count": 9, "shortest_Å": 2.56, "mean_Å": 2.81}}, "charge_e": null, "moment_μB": 0.0, "atoms_near": "Ta -1.05 -2.28 -0.48; Ta 0.25 1.45 -2.17; Ta -1.48 0.71 2.05; Ta 2.56 0.48 -0.75; Ta 0.93 2.71 0.46; Ta 2.02 -2.07 0.32; Ta 2.08 0.39 2.03; Ta -2.65 0.69 -1.14; N 0.46 1.73 2.43; Ta 1.22 -1.48 -2.42; N 0.30 -2.99 1.15"}, "host_atoms_displaced_over_1_Å_at_the_start": {"Ta": 3}, "rise_in_the_cell's_pressure_on_insertion_GPa": 1.84, "estimated_change_at_a_relaxed_volume_eV": {"solution_energy": -0.07, "barrier": -0.05}, "at_the_top": {"neighbours": {"Ta": {"count": 9, "shortest_Å": 2.56, "mean_Å": 2.85}}, "charge_e": -1.35, "volume_Å³": 20.6, "moment_μB": 0.0}, "moving_most_across_the_top": "N, 3.8 Å from the guest", "at_the_end": {"neighbours": {"Ta": {"count": 10, "shortest_Å": 2.56, "mean_Å": 2.9}}, "charge_e": -1.54, "volume_Å³": 21.0, "moment_μB": 0.0}, "jump_Å": 2.41, "neighbours_left_behind": 5, "other_atoms_that_moved_over_1_Å": ["N 2.4", "Ta 1.2"], "band": [[0.0, 0.0], [0.1, 0.26], [0.1, 1.1], [0.2, 1.82], [0.2, 0.39], [0.2, -0.25], [0.9, 0.46], [1.5, 0.92], [2.1, 1.04], [2.3, 1.0], [2.4, 0.81]], "band's_warnings": ["neb_end_point"], "other_bands'_tops_eV": ["2.33", "2.45 (unfinished)", "2.64 (unfinished)", "2.66 (unfinished)", "3.17 (unfinished)", "4.10 (unfinished)"], "proposed_paths_that_gave_no_band": 1, "moved_with_spin": false, "rise_in_the_cell's_pressure_from_start_to_top_GPa": 0.54}, "notes_on_the_results": {"doubts": ["The motion across the top is chiefly that of other atoms, so the barrier of the hopping atom's own step may differ."]}}], "run_times": ["a search for paths on the learned potential PET-MAD-S 1.6 (101 atoms): 1,684 s on 16 vCPUs (AMD EPYC).", "r²SCAN relaxations and elastic bands in our DFT code, for a guest in a void, 21 runs (101 atoms): 38 to 138 s each on one H100.", "searches for saddles and their ends with a learned potential, and not DFT, 8 runs (101 atoms): 22 to 138 s each on one shared H100.", "searches for lower electronic states, and single points in r²SCAN, PBEsol and RPBE, in our DFT code, 7 runs (100 to 101 atoms): 65 to 157 s each on one H100.", "a search for paths on the learned potential PET-MAD-S 1.6, 2 runs (101 atoms): 1,098 to 1,798 s each on 4 vCPUs (AMD EPYC).", "r²SCAN relaxation of an element's crystal in our DFT code (1 atoms): 9 s on 8 vCPUs (AMD EPYC).", "PBEsol relaxation of an element's crystal in our DFT code (1 atoms): 9 s on 8 vCPUs (AMD EPYC).", "RPBE relaxation of an element's crystal in our DFT code (1 atoms): 8 s on 8 vCPUs (AMD EPYC).", "searches for lower electronic states, and single points in r²SCAN, PBEsol and RPBE, in our DFT code, 2 runs (100 atoms): 51 to 53 s each on one H200."]}